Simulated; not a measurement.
{"formula": "CsLiSO3·2H2O", "space_group": "Cm", "property": "Pockels effect", "method": {"name": "r²SCAN perturbation theory for χ⁽²⁾, the Raman tensors, the Born charges and the vibrations at Γ, in a clamped cell at 0 K and at low optical frequency", "program": "The DFT code, with our own scripts for combining those by Veithen, Gonze and Ghosez's formula", "known_error": "In our tests on ten bulk crystals with gaps over 1.5 eV in r²SCAN, a main entry was typically 16% from the measured one and 0.6 to 1.3 times it, but three or four times off against films of AlN and GaN, and other entries were rougher."}, "notes": ["r is in Voigt's notation, with x along a, y along b and z normal to both. Symmetry gives the entries that aren't listed, and all change sign in the inverted crystal.", "Each largest value is over all polarisations of the light and directions of the field. The field's sense, which isn't given, is the one that makes r positive, and its parts' signs follow that.", "A field E changes the refractive index n by −n³rE/2.", "The groups that contain hydrogen are held in one orientation here. In a real crystal such groups often turn or are disordered, which can average their share of the effect away.", "The electrons' and the ions' parts are given for the six largest entries only.", "The remaining notes are on the crystal's structure and ground state.", "The gap in r²SCAN is typically 20 to 30% too narrow, by our tests."], "values": {"largest_r_pm_per_V": 3.1, "largest_n3r_pm_per_V": 11.6, "largest_n3r_over_the_permittivity_along_the_field_pm_per_V": 2.08, "of_the_largest_r": {"light_polarised": "along b", "field": "at θ = 49° from z and φ = 0° from x", "electrons_part_pm_per_V": 0.76, "ions_part_pm_per_V": 2.34, "clamped_permittivity_along_the_field": 5.59, "vibrations_that_give_most": [{"frequency_cm-1": 84, "part_pm_per_V": 1.22, "kinetic_energy": "50% on O and 41% on Cs"}, {"frequency_cm-1": 55, "part_pm_per_V": 0.43, "kinetic_energy": "48% on Cs, 34% on O and 14% on S"}]}, "r_pm_per_V": {"r11": 2.38, "r21": -2.34, "r23": -2.04, "r62": -1.99, "r33": 1.48, "r42": -1.23, "r13": 0.71, "r51": 0.59, "r31": 0.36, "r53": 0.26}, "electrons_parts_pm_per_V": {"r11": 0.85, "r21": -0.64, "r23": -0.42, "r62": -0.65, "r33": -0.02, "r42": -0.44}, "ions_parts_pm_per_V": {"r11": 1.53, "r21": -1.7, "r23": -1.62, "r62": -1.34, "r33": 1.5, "r42": -0.79}, "refractive_indices_for_light_polarised": {"at θ = 27° from z and φ = 0° from x": 1.534, "at θ = 63° from z and φ = 180° from x": 1.548, "along b": 1.554}}, "structure": {"cell": {"a": 11.914, "b": 5.655, "c": 4.766, "beta": 108.67}, "sites": [["Cs", "2a", 0, 0, 0], ["Li", "2a", 0.3216, 0, 0.3788], ["H", "2a", 0.5413, 0, 0.4515], ["H", "2a", 0.5417, 0, 0.7859], ["H", "4b", 0.2363, 0.1347, 0.7816], ["S", "2a", 0.7405, 0, 0.2804], ["O", "2a", 0.2247, 0, 0.6454], ["O", "2a", 0.4903, 0, 0.5781], ["O", "2a", 0.6044, 0, 0.1691], ["O", "4b", 0.2763, 0.2841, 0.1341]], "relaxed_in": "r²SCAN", "starting_structure": "a measured one from the Crystallography Open Database"}, "ground_state": {"method": "r²SCAN", "program": "dft", "energy_above_hull_meV_per_atom": 45, "magnetic_order": "none"}, "notes_on_the_results": {"notes": ["The electrons' response keeps r²SCAN's own gap, which is about 5.1 eV on its k-mesh, though a mesh can miss the band edges. The cell is clamped, as above its acoustic resonances, so the part that a piezoelectric strain adds is left out.", "An assumed error of 0.06 eV/Å² in the force constants could change the largest r by about 0.34 pm/V.", "The product n³r is largest for about the same light and field as r.", "The ratio of n³r to the clamped permittivity along the field is largest for about the same light and field as r."]}, "run_times": {"this_property": ["r²SCAN DFPT Raman tensors and χ⁽²⁾ with their ground state (12 atoms, 36 k-points, 80-point k-mesh for the density and further k-points of its own for the field's response): 41 s on 16 vCPUs (AMD EPYC).", "r²SCAN DFPT Γ-point phonons, permittivity and Born charges with their ground state (12 atoms, 60 k-points, further k-points of its own for the field's response): 18 s on 16 vCPUs (AMD EPYC).", "Together these used 16 vCPU-minutes."]}}